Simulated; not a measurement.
{"formula": "Mn4GaGeC2", "space_group": "P-6m2", "property": "vacancy", "of": {"defect": "Ga vacancy", "charge": 0}, "method": {"name": "r²SCAN supercell, relaxed in a fixed cell", "program": "dft", "known_error": "In 25 pure metals the vacancy's energy was 0.3 eV from the measured one on average and up to 1.1 eV off; no alloy or metallic compound was checked, and of magnetic compounds only two oxides, whose O vacancies were 0.3 and 0.9 eV too high."}, "notes": ["It is in a ferrimagnetic supercell of 96 atoms that repeats every 10.2 Å.", "In the compound the chemical potential of Ga is at most its element's, and wherever it is lower, the vacancy costs less by as much.", "The remaining notes are on the crystal's structure and ground state.", "r²SCAN can give a metal moments that are too large, or that the real one lacks, and can choose the wrong order."], "caution": "The crystal's structure or ground state is in some doubt; see the notes after the results.", "values": {"formation_energy_with_its_atom_put_in_its_element_eV": 1.94, "the_same_with_no_atom_moved_eV": 2.0, "element_as": "α-Ga (space group Cmce)", "change_of_net_moment_muB": 0.5}, "structure": {"cell": {"a": 2.948, "c": 12.013}, "sites": [["Mn", "2g", 0, 0, 0.342], ["Mn", "2h", "1/3", "2/3", 0.1704], ["Ga", "1a", 0, 0, 0], ["Ge", "1d", "1/3", "2/3", 0.5], ["C", "2i", "2/3", "1/3", 0.2526]], "relaxed_in": "r²SCAN", "starting_structure": "a calculated one from the Open Quantum Materials Database"}, "ground_state": {"method": "r²SCAN", "program": "dft", "energy_above_hull_meV_per_atom": 54, "magnetic_order": "ferrimagnetic", "kind_of_order_is_decided_in_this_method": false}, "notes_on_the_results": {"notes": ["Relaxing moves the nearest atoms: 6 Mn by under 0.01 Å; 6 Ga by 0.07 Å inwards.", "A learned potential (PET-OMat) gave DFT its first guess, and found no other low minimum by pushing the atoms around this vacancy.", "The remaining notes are on the crystal's structure and ground state.", "The magnetic order is undecided, since the lowest states are too close to rank with confidence.", "In its magnetic order, a distortion shifts atoms by up to 0.03 Å, which is averaged out in the structure that is given."]}, "run_times": {"this_property": ["The learned potential PET-OMat, relaxations of a supercell with a vacancy (95 atoms, 1 defect position): 36 s on 16 vCPUs (Intel Xeon).", "r²SCAN relaxation in a fixed cell, 2 runs (3×3×3 k-mesh, spin-polarised, 6 steps): 2.0 min (95 atoms) and 3.3 min (96 atoms) on 16 vCPUs.", "r²SCAN single point, 3 runs (spin-polarised): from 22 s (8 atoms, 1,800 k-points) to 4.0 min (95 atoms, 150 k-points) on 16 vCPUs, summing to 5.8 min.", "r²SCAN single point (8 atoms, 324 k-points, spin-polarised): 25 s on 4 vCPUs (Intel Xeon).", "Together these used 3.1 vCPU-hours.", "Its runs, timed or not, include those on the perfect crystal, but not any shared ones behind its element's energy."]}}